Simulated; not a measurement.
{"material": "amorphous Zn₆₃Sn₂₆In₁₁ oxide", "nominal_atomic_percent": {"In": 4.75, "O": 56.8, "Sn": 11.23, "Zn": 27.21}, "how_its_cells_were_made": "The learned potential PET-MAD-S 1.6 cooled 6 melts of about 100 atoms (starting temperature 3200 to 4000 K) at 71 to 88 K/ps, with its pressure corrected to DFT's, to 45% of their starting temperature, and then to 300 K in a few ps. VASP, in r²SCAN+rVV10 without spin, then relaxed each glass's atoms and volume at 0 K. Springs kept the hot anions from pairing. So fast a quench leaves more disorder than a real glass has, and the composition may really crystallise or unmix.", "cell": "Number 2 of 6. One cell's values scatter about the glass's.", "atoms_in_the_cell": {"In": 6, "O": 58, "Sn": 11, "Zn": 27}, "structure": {"method": "A learned potential's quench, last relaxed in r²SCAN+rVV10 by our DFT code.", "cubic_cell_side_angstrom": 10.836, "positions_angstrom": {"In": [[7.03, 4.39, 8.08], [10.15, 6.16, 6.01], [4.48, 10.11, 5.25], [5.35, 7.27, 7.96], [5.94, 3.64, 2.2], [3.76, 2.56, 7.66]], "O": [[10.46, 2.51, 7.23], [6.22, 5.78, 6.69], [1.55, 1.57, 1.23], [10.68, 2.12, 9.98], [2.91, 9.72, 0.84], [7.0, 4.95, 3.64], [10.1, 6.89, 3.86], [9.94, 3.42, 1.4], [7.57, 7.23, 1.65], [8.1, 10.7, 6.89], [8.91, 7.91, 6.5], [0.99, 1.96, 4.12], [8.99, 1.8, 4.5], [0.12, 10.66, 6.9], [2.58, 9.6, 5.76], [4.85, 0.82, 6.91], [4.29, 1.55, 1.14], [7.26, 2.93, 6.55], [9.55, 8.65, 9.08], [8.09, 0.33, 10.29], [1.49, 7.55, 10.05], [6.97, 2.52, 0.86], [3.59, 6.91, 6.77], [0.81, 7.18, 7.34], [1.13, 9.88, 3.36], [1.34, 4.48, 2.32], [6.45, 2.33, 3.76], [10.32, 9.22, 1.23], [2.08, 1.69, 6.68], [1.34, 10.55, 9.59], [9.12, 5.4, 7.66], [2.78, 4.27, 0.34], [5.29, 8.13, 0.54], [6.48, 10.7, 4.72], [9.31, 0.91, 1.86], [5.75, 8.84, 6.47], [1.16, 4.99, 5.27], [2.52, 2.08, 9.34], [9.52, 4.51, 4.73], [0.41, 4.81, 9.77], [3.93, 3.54, 2.97], [4.49, 9.22, 3.22], [4.83, 0.31, 9.82], [5.28, 3.34, 9.01], [3.76, 8.78, 8.74], [6.81, 7.65, 4.2], [8.28, 3.33, 9.42], [6.87, 6.23, 9.24], [2.4, 4.5, 7.66], [8.84, 9.66, 4.04], [4.26, 3.69, 5.95], [6.58, 9.02, 8.97], [3.76, 0.89, 3.97], [5.18, 5.24, 1.1], [2.86, 7.17, 1.67], [3.77, 6.29, 9.51], [6.72, 10.17, 1.78], [3.89, 5.99, 4.07]], "Sn": [[6.1, 8.36, 2.44], [8.81, 2.16, 0.13], [3.36, 8.0, 10.65], [3.24, 5.27, 2.16], [0.88, 1.22, 8.3], [1.75, 5.97, 8.83], [0.93, 3.49, 0.42], [7.85, 3.46, 4.76], [7.58, 9.12, 5.54], [2.94, 0.64, 10.7], [3.07, 5.29, 5.83]], "Zn": [[10.36, 8.74, 3.29], [1.54, 0.24, 5.11], [5.1, 10.14, 8.14], [10.26, 2.29, 3.03], [0.23, 8.98, 10.28], [9.54, 1.03, 6.2], [0.9, 3.07, 5.79], [8.22, 10.06, 8.71], [8.63, 10.04, 0.99], [0.41, 0.05, 1.81], [5.67, 1.96, 10.42], [9.95, 3.86, 8.59], [6.13, 9.88, 10.64], [6.51, 6.48, 0.22], [7.89, 0.49, 3.4], [4.37, 4.56, 10.16], [5.74, 6.08, 4.88], [4.88, 0.28, 2.44], [2.56, 2.11, 2.86], [8.29, 6.46, 3.3], [4.64, 2.47, 4.59], [0.11, 5.17, 3.48], [8.52, 7.09, 8.52], [2.5, 8.45, 7.22], [10.48, 8.88, 7.35], [6.66, 1.11, 6.37], [2.61, 8.86, 2.7]]}}, "density": {"method": "The volume that VASP's r²SCAN+rVV10 gave after the learned potential's quench.", "known_error": "It was 4% from the measured density (root mean square) in 45 oxide glasses and dense films.", "g_per_cm3": 6.12}, "thermal_conductivity": {"method": "Calculated by the harmonic theory of Allen and Feldman, in r²SCAN+rVV10 without spin, by our plane-wave PAW DFT code. That relaxed the cell's atoms again at its volume, to 0.003 eV/Å, and found its force constants by perturbation theory, at 500 eV and Γ. They were interpolated to 4×4×4 wavevectors, with the long-ranged forces of the Born charges. A mode's diffusivity sums its couplings to the others by the heat flux, and we gave that sum's delta function a Gaussian's standard deviation of 0.96 meV, which is four spacings of the lower half of the modes. The modes have Bose–Einstein statistics, and the structure is frozen at every temperature. Anharmonicity, the long free paths of sound waves, any electrons' heat and a film's interfaces are left out.", "known_error": "It usually reads low, and it failed its check on films. For about 55 bulk oxide glasses at room temperature, it gave a median 0.8 of the measured value, and 0.65 to 1.1 for eight in ten. About a quarter of those were measured as diffusivities, which we multiplied by our own heat capacities. For 19 oxide and nitride films the median was 0.8 too, but that range was 0.5 to 1.6, and it predicted the changes between one laboratory's films no better than assuming none. In–Zn and In–Ga–Zn oxides read 0.45 to 0.75, and no oxide of Hf or Zr could be checked. Other temperatures are nearly unchecked, and the cold values can be much lower still, as Si₃N₄'s was at 100 K.", "at_300_k_w_per_m_k": 0.819, "along_x_y_and_z_at_300_k_w_per_m_k": [0.797, 0.823, 0.837], "by_temperature_w_per_m_k": {"100 K": 0.471, "150 K": 0.612, "200 K": 0.709, "250 K": 0.774, "300 K": 0.819, "400 K": 0.872, "500 K": 0.901, "600 K": 0.918}}, "dielectric_response": {"method": "Perturbation theory in r²SCAN+rVV10 by our DFT code, on a shifted 2×2×2 mesh, with the ions' part from the harmonic modes at Γ. One soft mode can dominate that part in a cell.", "known_error": "These weren't themselves checked against measurements. In 356 oxide cells both constants were a median 2% above those of a method in VASP, whose static constant erred by about 25% against measured oxides. That one was 1.6 to 1.8 times too high for five of nine films with much La or Zr, and only 0.4 to 0.6 of the four highest measured constants, those of Nb₂O₅, SrTa₂O₆, LaLuO₃ and a bismuth borate.", "electronic_dielectric_constant": 4.3, "static_dielectric_constant": 13.7, "mean_born_charges_e": {"In": 3.31, "O": -2.08, "Sn": 3.91, "Zn": 2.14}}, "run_times": ["r²SCAN+rVV10 relaxation, perturbation theory with a field and Allen–Feldman sums in our DFT code (102 atoms): 714 s on 16 vCPUs (AMD EPYC)."]}